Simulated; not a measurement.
{"series": "Guests making the same hops into vacancies of amorphous TiSi, in which only the guest changes", "guest": "Zn", "host": "amorphous TiSi", "what": "One Zn atom on a site of Ti, hopping into a vacancy of that site's element beside it. A real glass needn't diffuse by vacancies, which can close up, above all when it's warm.", "method": "Plane-wave PAW DFT in our DFT code, in neutral cells at the host's own lattice, with a Gaussian smearing of 0.1 eV and no vibrational terms. r²SCAN relaxed the atoms to about 0.025 eV/Å, and ran climbing-image elastic bands to 0.06, at the one k-point (¼, ¼, ¼) and without the program's default test that a top has only one unstable direction. Its energies are single points with a search for lower electronic states, on a shifted 2×2×2 mesh, with a smooth cutoff centred on 510 eV, and are extrapolated to no smearing. PBEsol and RPBE have the same structures, scaled to the host's volume in that functional, with no relaxation or search of their own, so a very low barrier can come out negative. They start from r²SCAN's state, or for a foreign guest from V to Ni afresh, with a moment on it.", "search": "The learned potential PET-MAD-S 1.6 tried 24 random vacancies, each with up to three of its nearest like atoms. 23 stayed open at both ends of a hop with a barrier, and each took its easiest such hop. r²SCAN ran 12 of them for the host's own atom, and these are among those that it confirmed. So they aren't a fair sample of all its sites, and probably favour that atom over a guest. A guest starts from that atom's band. The potential also relaxed three bowed paths for it, and r²SCAN ran the lowest that went another way, if that was about as low. Other neighbours' hops, and the vacancy's way back round the guest, weren't tried.", "definitions": "The substitution energy is that of exchanging a host atom for the guest, with both elements as reservoirs. It and the binding count from any lower state to which the host relaxed once its atom was put back (host_settled_by_eV). A vacancy's formation energy is against its own element too. The binding is positive where the guest makes the vacancy cheaper to form. The barrier is the path's top over its start. The activation over the host's own atom is the guest's barrier, less that atom's on the same hop and less the binding. An element's reference is its crystal, relaxed in each functional: hexagonal close-packed Zn; hexagonal close-packed Ti. A rate is (kT/h) exp(−barrier/kT), with that prefactor assumed, for a guest that is already at the start. It ignores the hop back, and so is no rate of diffusion. Neighbours lie within 0.45 Å of the sum of the two covalent radii. Charges and volumes are Bader's, and are null where the program warned of unstable basins at or beside the guest, and for Be, whose charges proved erratic. Moments are Hirshfeld's, and in a host that is otherwise no magnet a small one on the cell alone may be an artefact. atoms_near lists those within 3.6 Å of the guest, by their x, y and z from it in Å. band is at the one k-point, and gives each image's distance of the guest from its start in Å, and its energy in eV. Of the other bands, an unfinished one was usually stopped as too high, so its top is no saddle, and one to no well ends under 0.05 eV below its top. band's_warnings are the program's own codes. estimated_change_at_a_relaxed_volume_eV comes from the pressures and the bulk modulus, and isn't included in any value.", "lab_check": "This sort of host hasn't been checked. In metallic glasses, changes between guests in the main method's mean activation over the host's own atom missed those in measured activation energies of diffusion by 105% of their size.", "known_errors": "Sites differ, and one guest's barriers in one host scatter by a median 60% of their mean. A missed path leaves a barrier too high. Twice as many bowed paths from another seed moved 48 barriers by a mean of 0.000 eV (0.0% of their mean size). Going from the one k-point to the mesh moved 1309 barriers of voids and vacancies by a mean of 0.05 eV (5% of their mean size), and a 3×3×3 mesh then moved 16 voids' barriers by a mean of 0.02 eV (1% of their mean size). VASP's r²SCAN, on the same structures, differed from 23 barriers by a mean of 0.005 eV (0.5% of their mean size). The test of a top's order left 13 voids' barriers unchanged, 12 of them in metallic glasses. Three more, in trial cells of nitrides, gave no comparison, as the repeat found a lower start. No larger cell was tried.", "the_host": {"cells": "3 periodic cells with no surface, chosen from four or five for a low energy and no strong Bragg peak, though so small a cell can be partly ordered or demixed. Learned potentials quenched them from the melt (NEP89, under 1 GPa, at about 2, 10 and 30 K/ps). The learned PET-MAD-S 1.6 annealed each briefly and kept whichever of 450 or more local disturbances, swaps of unlike atoms among them, lowered it, and r²SCAN relaxed it to about zero stress. Such a glass can still settle further, and a deposited film can be more porous, less pure or crystalline.", "atoms_in_a_cell": {"Si": 54, "Ti": 54}, "in_r²SCAN_without_spin": {"density_g_cm3": 4.21, "one_cell's_rough_bulk_modulus_GPa": 140, "states_at_the_Fermi_level_per_eV_and_atom": 0.58, "mean_Bader_charges_e": {"Si": -1.16, "Ti": 1.16}}}, "over_the_hops": {"on_Ti_sites": {"substitution_energy_eV": {"count": 4, "mean": {"r²SCAN": 1.46, "PBEsol": 1.37, "RPBE": 1.35}, "r²SCAN's_range": [0.98, 2.02], "r²SCAN's_standard_error": 0.26, "methods'_agreement_beyond_0.05_eV": {"on_each_member's_sign": {"agree": 4, "disagree": 0}, "on_each_pair's_order": {"agree": 5, "disagree": 1}}}, "binding_to_the_vacancy_eV": {"count": 1, "mean": {"r²SCAN": -0.31, "PBEsol": -0.3, "RPBE": -0.25}, "methods'_agreement_beyond_0.05_eV": {"on_each_member's_sign": {"agree": 1, "disagree": 0}}}, "barrier_eV": {"count": 2, "mean": {"r²SCAN": 0.18, "PBEsol": 0.29, "RPBE": 0.19}, "r²SCAN's_range": [0.13, 0.23], "r²SCAN's_standard_error": 0.05, "methods'_agreement_beyond_0.05_eV": {"on_each_member's_sign": {"agree": 2, "disagree": 0}, "on_each_pair's_order": {"agree": 1, "disagree": 0}}}, "activation_over_the_host's_own_atom_eV": {"count": 1, "mean": {"r²SCAN": -0.35, "PBEsol": -0.32, "RPBE": -0.32}, "methods'_agreement_beyond_0.05_eV": {"on_each_member's_sign": {"agree": 1, "disagree": 0}}}}}, "hops": [{"hop": 1, "cell": 1, "between_sites_of": "Ti", "doubts": ["Some of these results are doubtful; see the notes after them."], "barrier_eV": {"r²SCAN": 0.13, "PBEsol": 0.21, "RPBE": 0.14}, "end_over_start_eV": {"r²SCAN": -0.12, "PBEsol": -0.04, "RPBE": -0.06}, "substitution_energy_eV": {"r²SCAN": 1.06, "PBEsol": 0.99, "RPBE": 0.94}, "binding_to_the_vacancy_eV": {"r²SCAN": -0.31, "PBEsol": -0.3, "RPBE": -0.25}, "activation_over_the_host's_own_atom_eV": {"r²SCAN": -0.35, "PBEsol": -0.32, "RPBE": -0.32}, "barrier_of_the_host's_own_atom_eV": {"r²SCAN": 0.79, "PBEsol": 0.83, "RPBE": 0.7}, "vacancy's_formation_energy_with_no_guest_eV": {"r²SCAN": 2.57, "PBEsol": 2.69, "RPBE": 2.38}, "log10_of_the_hop's_rate_per_s": {"100 °C": {"r²SCAN": 11.2, "PBEsol": 10.1, "RPBE": 11.0, "spread": 1.1}, "400 °C": {"r²SCAN": 12.2, "PBEsol": 11.6, "RPBE": 12.1, "spread": 0.6}}, "in_r²SCAN": {"with_no_vacancy": {"distance_from_the_site_Å": 0.3, "neighbours": {"Si": {"count": 2, "shortest_Å": 2.56, "mean_Å": 2.63}, "Ti": {"count": 6, "shortest_Å": 2.66, "mean_Å": 2.82}}, "charge_e": -0.2, "volume_Å³": 15.0, "moment_μB": 0.0}, "at_the_start": {"neighbours": {"Si": {"count": 2, "shortest_Å": 2.76, "mean_Å": 2.77}, "Ti": {"count": 5, "shortest_Å": 2.75, "mean_Å": 2.87}}, "charge_e": -0.03, "volume_Å³": 15.6, "moment_μB": 0.0, "atoms_near": "Ti 1.65 1.31 1.77; Si 2.13 1.53 -0.87; Si 1.87 -1.60 1.27; Ti -1.41 -1.55 -1.82; Si -1.14 1.49 2.07; Si 0.35 -2.77 -0.39; Ti -0.05 1.75 -2.26; Si -1.75 -2.02 1.04; Ti -0.21 -0.82 2.83; Ti -2.90 0.36 0.68; Si -1.68 2.63 -0.43; Si -2.54 0.74 -1.85; Si 0.41 -0.48 -3.31; Ti 0.66 3.47 0.23"}, "at_the_top": {"neighbours": {"Si": {"count": 3, "shortest_Å": 2.53, "mean_Å": 2.55}, "Ti": {"count": 3, "shortest_Å": 2.75, "mean_Å": 2.79}}, "charge_e": 0.04, "volume_Å³": 16.3, "moment_μB": 0.0, "atoms_near": "Si 1.54 1.97 -0.38; Si -0.36 -2.52 0.16; Si 1.21 -1.34 1.82; Ti -2.07 -1.24 -1.30; Ti -0.70 2.09 -1.73; Ti 0.95 1.56 2.17; Si -0.25 -0.14 -2.82; Si -2.41 -1.70 1.52; Ti -0.88 -0.51 3.33; Si 2.10 -2.77 -0.28"}, "moving_most_across_the_top": "the guest", "at_the_end": {"neighbours": {"Si": {"count": 4, "shortest_Å": 2.5, "mean_Å": 2.57}, "Ti": {"count": 4, "shortest_Å": 2.77, "mean_Å": 2.91}}, "charge_e": 0.07, "volume_Å³": 16.0, "moment_μB": 0.0}, "jump_Å": 1.94, "neighbours_left_behind": 2, "other_atoms_that_moved_over_1_Å": [], "band": [[0.0, 0.0], [0.5, 0.07], [0.9, 0.12], [1.3, 0.09], [1.5, 0.07], [1.7, 0.0], [1.8, -0.08], [1.9, -0.13]], "moved_with_spin": false, "rise_in_the_cell's_pressure_from_start_to_top_GPa": 0.16, "estimated_change_at_a_relaxed_volume_eV": {"barrier": 0.0}}, "notes_on_the_results": {"doubts": ["At the end, the guest lies over 1 Å from its place in the hop of the host's own atom."]}}, {"hop": 2, "cell": 1, "between_sites_of": "Ti", "no_binding": "The guest's places with and without the vacancy are 1.0 Å apart, so the difference between two sites might count as binding.", "doubts": ["At the start, the guest lies over 1 Å from its place in the hop of the host's own atom.", "Some of these results are doubtful; see the notes after them."], "barrier_eV": {"r²SCAN": 0.23, "PBEsol": 0.37, "RPBE": 0.25}, "end_over_start_eV": {"r²SCAN": 0.23, "PBEsol": 0.39, "RPBE": 0.25}, "substitution_energy_eV": {"r²SCAN": 2.02, "PBEsol": 1.87, "RPBE": 1.83}, "barrier_of_the_host's_own_atom_eV": {"r²SCAN": 0.69, "PBEsol": 0.48, "RPBE": 0.59}, "vacancy's_formation_energy_with_no_guest_eV": {"r²SCAN": 2.22, "PBEsol": 2.21, "RPBE": 2.04}, "log10_of_the_hop's_rate_per_s": {"100 °C": {"r²SCAN": 9.8, "PBEsol": 8.0, "RPBE": 9.6, "spread": 1.8}, "400 °C": {"r²SCAN": 11.4, "PBEsol": 10.4, "RPBE": 11.3, "spread": 1.0}}, "in_r²SCAN": {"with_no_vacancy": {"distance_from_the_site_Å": 0.4, "neighbours": {"Si": {"count": 4, "shortest_Å": 2.48, "mean_Å": 2.56}, "Ti": {"count": 4, "shortest_Å": 2.73, "mean_Å": 2.93}}, "charge_e": 0.13, "volume_Å³": 13.2, "moment_μB": 0.0}, "at_the_start": {"neighbours": {"Si": {"count": 5, "shortest_Å": 2.51, "mean_Å": 2.61}, "Ti": {"count": 3, "shortest_Å": 2.76, "mean_Å": 2.8}}, "charge_e": 0.1, "volume_Å³": 14.1, "moment_μB": 0.0, "atoms_near": "Si 0.92 2.18 -0.84; Si 0.38 -0.04 -2.48; Si 0.79 -2.27 1.15; Si 1.37 -0.28 2.28; Si -2.03 1.15 1.32; Ti 0.28 2.03 1.85; Ti -0.03 -2.39 -1.42; Si -2.24 -1.65 0.01; Ti -1.13 -0.88 2.48; Si -1.93 -0.50 -2.86; Ti 3.06 1.50 0.92; Ti -1.72 3.06 -0.37; Si -3.38 1.06 -0.62"}, "at_the_top": {"neighbours": {"Si": {"count": 5, "shortest_Å": 2.47, "mean_Å": 2.56}, "Ti": {"count": 3, "shortest_Å": 2.78, "mean_Å": 2.89}}, "charge_e": 0.07, "volume_Å³": 14.5, "moment_μB": 0.0, "atoms_near": "Si -0.16 2.40 -0.54; Si -0.64 -2.02 1.26; Si -0.70 0.12 -2.37; Si 0.29 -0.24 2.57; Si 2.54 -0.93 0.63; Ti -1.04 -2.22 -1.30; Ti 1.98 1.61 1.10; Si 1.51 -2.41 -1.10; Ti -0.73 2.15 2.13; Si 2.71 1.20 -1.92; Si -3.20 -1.48 0.33"}, "moving_most_across_the_top": "Si, 2.5 Å from the guest", "at_the_end": {"neighbours": {"Si": {"count": 5, "shortest_Å": 2.47, "mean_Å": 2.56}, "Ti": {"count": 2, "shortest_Å": 2.77, "mean_Å": 2.78}}, "charge_e": 0.11, "volume_Å³": 14.3, "moment_μB": 0.0}, "jump_Å": 1.36, "neighbours_left_behind": 3, "other_atoms_that_moved_over_1_Å": [], "band": [[0.0, 0.0], [0.0, 0.01], [0.1, 0.02], [0.1, 0.03], [0.2, 0.04], [0.4, 0.09], [0.7, 0.16], [1.0, 0.24], [1.1, 0.24], [1.2, 0.24], [1.4, 0.23]], "moved_with_spin": false, "rise_in_the_cell's_pressure_from_start_to_top_GPa": 0.4, "estimated_change_at_a_relaxed_volume_eV": {"barrier": 0.03}}, "notes_on_the_results": {"doubts": ["The end lies under 0.05 eV below the top, on the band or in the single points, so the guest may fall straight back."]}}, {"hop": 3, "cell": 2, "between_sites_of": "Ti", "no_barrier": "From both sites the guest relaxed to within 1 Å of one place, so it makes no hop between them.", "no_binding": "The guest's places with and without the vacancy are 1.1 Å apart, so the difference between two sites might count as binding.", "doubts": ["At the start, the guest lies over 1 Å from its place in the hop of the host's own atom."], "substitution_energy_eV": {"r²SCAN": 0.98, "PBEsol": 0.89, "RPBE": 1.0}, "barrier_of_the_host's_own_atom_eV": {"r²SCAN": 1.09, "PBEsol": 1.05, "RPBE": 1.0}, "vacancy's_formation_energy_with_no_guest_eV": {"r²SCAN": 1.97, "PBEsol": 2.03, "RPBE": 1.84}, "in_r²SCAN": {"with_no_vacancy": {"distance_from_the_site_Å": 0.3, "neighbours": {"Si": {"count": 4, "shortest_Å": 2.41, "mean_Å": 2.61}, "Ti": {"count": 7, "shortest_Å": 2.71, "mean_Å": 2.86}}, "charge_e": -0.26, "volume_Å³": 15.2, "moment_μB": 0.0}, "at_the_start": {"neighbours": {"Si": {"count": 3, "shortest_Å": 2.53, "mean_Å": 2.62}, "Ti": {"count": 4, "shortest_Å": 2.78, "mean_Å": 2.8}}, "charge_e": 0.03, "volume_Å³": 15.5, "moment_μB": 0.0, "cell's_moment_μB": 0.7, "atoms_near": "Si -1.31 -0.31 -2.15; Si 1.21 -2.34 0.21; Si -1.51 0.18 2.19; Ti 2.74 -0.20 0.42; Si 1.88 1.28 -1.60; Ti 1.21 -1.02 -2.30; Ti 0.87 1.32 2.33; Ti -2.76 0.56 -0.26; Si 1.34 -1.17 2.36; Si 2.26 2.45 0.44; Si -1.13 -3.27 0.30"}}}, {"hop": 4, "cell": 3, "between_sites_of": "Ti", "no_barrier": "The guest hardly rests at its start, as its path rises by under 0.05 eV, on the band or in the single points.", "no_binding": "The pair falls from its start with hardly any barrier, so that is no resting place.", "substitution_energy_eV": {"r²SCAN": 1.8, "PBEsol": 1.73, "RPBE": 1.61}, "barrier_of_the_host's_own_atom_eV": {"r²SCAN": 1.08, "PBEsol": 1.18, "RPBE": 1.02}, "vacancy's_formation_energy_with_no_guest_eV": {"r²SCAN": 2.47, "PBEsol": 2.56, "RPBE": 2.29}, "in_r²SCAN": {"with_no_vacancy": {"distance_from_the_site_Å": 0.6, "neighbours": {"Si": {"count": 3, "shortest_Å": 2.54, "mean_Å": 2.62}, "Ti": {"count": 4, "shortest_Å": 2.87, "mean_Å": 2.99}}, "charge_e": 0.12, "volume_Å³": 15.4, "moment_μB": 0.0}, "at_the_start": {"neighbours": {"Si": {"count": 2, "shortest_Å": 2.54, "mean_Å": 2.54}, "Ti": {"count": 4, "shortest_Å": 2.88, "mean_Å": 3.02}}, "charge_e": 0.17, "volume_Å³": 16.1, "moment_μB": 0.0, "cell's_moment_μB": 0.7, "atoms_near": "Si 1.71 1.88 0.22; Si -0.19 -1.04 2.31; Si -1.53 -2.17 -1.00; Ti 0.76 -2.78 0.03; Si 1.65 -1.27 -2.03; Ti -2.18 0.64 1.95; Ti 2.99 -0.28 0.03; Si -1.84 -0.33 -2.39; Ti 0.61 1.48 2.76; Si 0.07 0.63 -3.33; Si -3.00 1.54 -0.41; Si 0.58 2.77 -1.92; Si 2.19 -1.21 2.43; Ti -2.12 -2.38 1.52"}}}], "run_times": ["r²SCAN relaxations and elastic bands in our DFT code, for a hop into a vacancy, 4 runs (107 atoms): 23 to 32 s each on one H200.", "searches for lower electronic states, and single points in r²SCAN, PBEsol and RPBE, in our DFT code, 6 runs (107 to 108 atoms): 31 to 106 s each on one H200.", "a search for paths on the learned potential PET-MAD-S 1.6, 4 runs (107 atoms): 212 to 472 s each on 4 vCPUs (AMD EPYC, Intel Xeon).", "r²SCAN relaxations and elastic bands in our DFT code, for a hop into a vacancy, 4 runs (107 atoms): 15 to 44 s each on one H100.", "searches for lower electronic states, and single points in r²SCAN, PBEsol and RPBE, in our DFT code, 9 runs (107 to 108 atoms): 32 to 164 s each on one H100.", "r²SCAN relaxations in our DFT code, of a guest on the host's site, 4 runs (108 atoms): 109 to 257 s each on 8 vCPUs (AMD EPYC).", "r²SCAN relaxation of an element's crystal in our DFT code, 2 runs (2 atoms): 9 to 12 s each on 8 vCPUs (AMD EPYC).", "PBEsol relaxation of an element's crystal in our DFT code, 2 runs (2 atoms): 6 to 8 s each on 8 vCPUs (AMD EPYC).", "RPBE relaxation of an element's crystal in our DFT code, 2 runs (2 atoms): 7 to 8 s each on 8 vCPUs (AMD EPYC)."]}